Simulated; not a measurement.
{"material": "amorphous SiO₂/largely crystalline HfO₂ with an oxide layer of 75% Y and 25% Rb", "family": "dipole layers between amorphous silica and largely crystalline hafnia", "design": {"dopant": "Y", "codopant": "Rb", "share": 25}, "added_cations_1e14_per_cm2": {"Rb": 1.81, "Y": 5.44}, "method": "Learned potentials made this structure. NEP89 quenched the two films, and PET-MAD relaxed them, and then, with every mass set to 25 u, melted the middle of the stack at 5000 K, held it at 3200 K for 4.5 ps, cooled it to 1400 K in 9 ps and then to 100 K, and relaxed it. r²SCAN at 500 eV (PAW, Γ point, dipole correction) then relaxed it for up to 12 steps, towards 0.12 eV/Å. Atoms tagged 0 stayed where the potentials put them, and those tagged 2 moved as one body. The undoped stacks' and crystalline oxides' values were calculated beforehand in the DFT code, with the same PAW files. A threshold shift is the vacuum step of a blank, which is the same stack with a layer of HfO₂, less this stack's.", "check_against_measurements": "This method missed its check: for six elements, differences between mean shifts were 0.32 V off, where 0.25 was allowed and predicting no change gives 0.44. That supports a large change's direction, and not its size. The other quantities are unchecked. No measured shift was compared for Rb. Measured with Y alone, in other stacks: −0.14 V for 0.1 nm of its oxide, and −0.22 V for 0.7 nm (Zheng et al., IEEE Transactions on Electron Devices, 2022).", "limits": "There is no silicon channel, gate metal or fixed charge, and the layer was put at the interface by hand. The potentials have no explicit long-range electrostatics. PET-MAD's energies favour large dipoles more than r²SCAN's do, so it probably exaggerates differences between layers. The slab's free faces can set its gap. The melt's height is fixed by an assumed volume for each oxide, which the added thickness mostly repeats.", "note": "This is one small glass. Its step scatters from glass to glass by 0.6 to 1.2 V, depending on the layer, so only the mean of many is a prediction. A state's shares are as the DFT code divides it among the atoms, and another division would give other shares.", "zero_of_the_shifts": "The blank only adds HfO₂ to HfO₂, which should shift nothing, yet its vacuum step lies 0.26 ± 0.05 V from that of the stack with no layer, for an unknown cause. So the zero of these shifts is unsure by about that much, and those from the blank were mostly more negative than the measured ones.", "threshold_shift_of_all_cells_V": {"mean": -1.014, "standard_error": 0.09, "cells": 125, "mean_from_the_stack_with_no_layer": -0.749}, "r2SCAN": {"vacuum_step_hafnia_less_silica_eV": -1.46, "slab_gap_eV": 4.051, "highest_filled_state_shares": {"O": 0.95, "Si": 0.0, "Hf": 0.04, "Y": 0.01, "Rb": 0.0}, "lowest_empty_state_shares": {"O": 0.39, "Si": 0.0, "Hf": 0.6, "Y": 0.01, "Rb": 0.0}, "threshold_shift_V": -0.484, "largest_force_left_eV_per_angstrom": 0.098, "dopants": {"Rb": {"effective_coordination_number": 7.79, "oxygen_bond_angstrom": 3.014, "share_of_its_oxygens_on_Si": 0.89, "share_of_its_oxygens_on_Hf": 0.39}, "Y": {"effective_coordination_number": 5.2, "oxygen_bond_angstrom": 2.252, "share_of_its_oxygens_on_Si": 0.32, "share_of_its_oxygens_on_Hf": 0.71}}, "Si_O_Si_bridges": 42, "oxygens_on_one_Si": 13, "O_O_bonds": 0}, "structure_from_the_learned_potentials": {"cell_angstrom": [10.5, 10.5, 29.0], "elements": "O O O O O Si Si O Si Si Si Si O O O O O O Si O O O Si O Si Si O Si Si O O O O O O Si O O O O Si O O O O Si Si Si O O O Si Si Si O O O O O O O Si O O O Si O O Si Si O O Hf Hf O Hf Hf O Hf O O O O O Hf O O O O Hf O O Hf Hf Hf Hf Hf O Hf O O Hf Hf O O O O O O O O Hf O O Hf O Hf O O O O O Hf O O Hf O O O O O Hf O O O O Hf O Hf O O O Hf O Y O Y O O O Y O O O O Rb O O Y Rb Y Y", "tags": "111000101010110100111100010011000101110011101011010100111101110001110000212121122211121111122121111122212111222222222221211111122122211121121222111111111111111111", "positions_angstrom": [[7.159, 0.589, 9.514], [1.366, 7.527, 9.894], [7.862, 5.089, 14.433], [3.056, 2.138, 5.172], [9.836, 2.84, 7.464], [6.588, 8.017, 8.421], [7.316, 4.747, 12.958], [6.633, 6.939, 7.217], [2.716, 8.206, 9.233], [5.746, 5.693, 6.729], [2.432, 7.102, 14.06], [9.728, 3.36, 5.91], [9.56, 10.255, 10.386], [1.852, 6.75, 15.573], [7.892, 8.933, 8.267], [1.819, 0.164, 10.968], [4.562, 0.267, 6.339], [6.863, 2.815, 7.405], [6.794, 7.559, 11.665], [1.4, 10.418, 14.96], [6.313, 1.304, 11.897], [6.466, 7.56, 10.01], [1.737, 2.535, 6.005], [1.404, 1.349, 7.082], [3.181, 6.99, 6.585], [0.254, 6.222, 9.865], [0.522, 5.616, 8.414], [4.098, 9.515, 7.206], [0.063, 0.433, 14.27], [3.582, 8.351, 14.395], [2.936, 9.624, 8.357], [5.341, 8.984, 8.095], [10.031, 4.957, 6.035], [0.004, 0.155, 12.621], [1.696, 6.51, 6.184], [0.307, 0.942, 11.041], [3.486, 8.64, 10.591], [3.848, 10.297, 12.599], [3.284, 7.019, 8.219], [5.412, 4.876, 8.091], [3.372, 10.225, 11.046], [0.53, 1.672, 9.545], [3.34, 5.835, 13.626], [1.871, 3.975, 6.774], [10.494, 2.417, 11.73], [6.883, 3.196, 5.81], [10.158, 3.973, 11.955], [0.271, 3.548, 14.824], [3.531, 8.483, 6.083], [1.762, 3.792, 15.445], [0.426, 2.668, 5.05], [4.661, 9.158, 13.452], [5.512, 3.273, 8.205], [0.095, 1.511, 8.037], [9.462, 6.999, 10.304], [8.087, 8.284, 12.248], [0.217, 4.37, 13.43], [8.536, 4.148, 12.02], [6.562, 4.777, 5.68], [4.468, 0.566, 10.189], [0.471, 4.959, 10.907], [8.49, 10.252, 9.068], [9.449, 0.382, 7.939], [4.343, 6.039, 6.005], [8.344, 2.953, 5.202], [5.937, 1.268, 10.358], [5.639, 2.784, 9.732], [5.484, 8.207, 12.447], [0.892, 5.282, 6.875], [4.426, 1.811, 5.963], [4.299, 2.592, 7.386], [5.72, 2.302, 5.115], [7.453, 1.776, 23.52], [0.443, 5.67, 19.776], [2.2, 0.632, 23.94], [0.491, 8.689, 19.618], [3.953, 1.782, 23.52], [5.191, 9.688, 20.222], [7.593, 6.436, 19.89], [2.197, 5.886, 23.948], [0.45, 3.036, 21.941], [9.2, 8.326, 23.889], [3.14, 5.069, 17.542], [9.46, 7.008, 20.151], [3.936, 4.653, 19.368], [5.705, 0.632, 23.943], [9.365, 9.66, 20.304], [3.874, 0.44, 17.845], [1.99, 1.614, 19.805], [7.399, 10.024, 15.483], [9.901, 4.386, 15.976], [0.448, 5.561, 22.133], [3.948, 7.036, 23.518], [0.346, 2.577, 19.872], [9.201, 9.693, 22.411], [3.781, 8.142, 19.734], [7.436, 2.979, 19.721], [7.017, 8.036, 18.998], [7.714, 4.566, 16.421], [7.768, 5.773, 17.993], [9.198, 5.884, 23.95], [0.45, 1.779, 23.521], [5.702, 9.697, 22.415], [4.891, 6.47, 19.432], [5.7, 5.888, 23.947], [2.329, 9.611, 20.274], [6.968, 0.056, 17.33], [2.148, 4.452, 20.359], [7.453, 0.311, 22.122], [5.7, 3.074, 23.895], [9.201, 3.07, 23.903], [2.2, 9.7, 22.411], [2.197, 8.327, 23.883], [0.449, 8.287, 21.93], [7.451, 7.033, 23.52], [0.449, 0.314, 22.125], [9.2, 4.443, 22.428], [7.46, 3.034, 21.942], [5.696, 8.328, 23.889], [4.298, 2.849, 18.728], [3.951, 8.288, 21.931], [0.346, 6.614, 18.018], [1.237, 5.263, 16.886], [1.95, 7.096, 19.955], [7.292, 3.082, 17.68], [5.752, 1.83, 13.754], [3.912, 8.249, 17.74], [7.455, 8.283, 21.933], [3.949, 5.56, 22.134], [7.068, 1.654, 15.14], [3.954, 0.314, 22.127], [5.7, 4.448, 22.425], [2.202, 3.073, 23.895], [6.137, 1.502, 19.703], [9.057, 1.747, 19.624], [5.775, 5.135, 16.275], [0.448, 7.035, 23.517], [0.542, 4.009, 18.476], [3.899, 1.018, 19.705], [9.199, 0.627, 23.941], [9.18, 4.389, 20.326], [7.452, 5.56, 22.134], [2.197, 4.446, 22.424], [3.952, 3.036, 21.938], [3.925, 4.498, 15.242], [6.056, 4.47, 20.264], [2.478, 9.582, 16.618], [9.266, 10.099, 14.837], [4.446, 2.394, 15.176], [1.245, 7.611, 13.1], [5.808, 7.201, 17.264], [0.82, 9.428, 17.893], [5.61, 10.141, 14.361], [10.316, 2.026, 14.623], [6.716, 5.985, 12.083], [9.582, 7.303, 15.068], [7.032, 8.145, 15.805], [6.024, 3.756, 13.194], [7.391, 10.141, 19.445], [4.142, 5.316, 11.013], [5.545, 1.781, 17.09], [10.171, 8.485, 11.762]]}, "structure_after_r2SCAN": {"cell_angstrom": [10.5, 10.5, 29.0], "elements": "O O O O O Si Si O Si Si Si Si O O O O O O Si O O O Si O Si Si O Si Si O O O O O O Si O O O O Si O O O O Si Si Si O O O Si Si Si O O O O O O O Si O O O Si O O Si Si O O Hf Hf O Hf Hf O Hf O O O O O Hf O O O O Hf O O Hf Hf Hf Hf Hf O Hf O O Hf Hf O O O O O O O O Hf O O Hf O Hf O O O O O Hf O O Hf O O O O O Hf O O O O Hf O Hf O O O Hf O Y O Y O O O Y O O O O Rb O O Y Rb Y Y", "tags": "111000101010110100111100010011000101110011101011010100111101110001110000212121122211121111122121111122212111222222222221211111122122211121121222111111111111111111", "positions_angstrom": [[7.18, 0.604, 9.444], [1.362, 7.536, 9.876], [8.006, 5.041, 14.293], [3.056, 2.138, 5.172], [9.836, 2.84, 7.464], [6.588, 8.017, 8.421], [7.346, 4.73, 12.866], [6.633, 6.939, 7.217], [2.708, 8.208, 9.224], [5.746, 5.693, 6.729], [2.496, 7.064, 13.95], [9.728, 3.36, 5.91], [9.574, 10.237, 10.372], [1.998, 6.699, 15.48], [7.892, 8.933, 8.267], [1.881, 0.218, 10.886], [4.562, 0.267, 6.339], [6.863, 2.815, 7.405], [6.786, 7.561, 11.632], [1.579, 10.416, 14.861], [6.374, 1.27, 11.821], [6.462, 7.543, 9.99], [1.737, 2.535, 6.005], [1.404, 1.349, 7.082], [3.181, 6.99, 6.585], [0.248, 6.237, 9.852], [0.522, 5.616, 8.414], [4.098, 9.515, 7.206], [0.217, 0.386, 14.201], [3.607, 8.345, 14.288], [2.936, 9.624, 8.357], [5.341, 8.984, 8.095], [10.031, 4.957, 6.035], [0.118, 0.12, 12.559], [1.696, 6.51, 6.184], [0.337, 0.921, 11.004], [3.49, 8.637, 10.574], [3.892, 10.336, 12.53], [3.284, 7.019, 8.219], [5.412, 4.876, 8.091], [3.403, 10.235, 10.978], [0.539, 1.681, 9.529], [3.421, 5.837, 13.46], [1.871, 3.975, 6.774], [10.473, 2.383, 11.689], [6.883, 3.196, 5.81], [10.136, 3.94, 11.864], [0.387, 3.501, 14.686], [3.531, 8.483, 6.083], [1.913, 3.758, 15.21], [0.426, 2.668, 5.05], [4.678, 9.172, 13.367], [5.512, 3.273, 8.205], [0.095, 1.511, 8.037], [9.458, 7.015, 10.297], [8.047, 8.339, 12.218], [0.219, 4.341, 13.322], [8.511, 4.115, 11.878], [6.562, 4.777, 5.68], [4.514, 0.544, 10.112], [0.451, 4.943, 10.848], [8.505, 10.24, 9.058], [9.449, 0.382, 7.939], [4.343, 6.039, 6.005], [8.344, 2.953, 5.202], [5.967, 1.261, 10.294], [5.646, 2.789, 9.73], [5.463, 8.202, 12.367], [0.892, 5.282, 6.875], [4.426, 1.811, 5.963], [4.299, 2.592, 7.386], [5.72, 2.302, 5.115], [7.691, 1.448, 23.267], [0.666, 5.394, 19.607], [2.438, 0.305, 23.686], [0.709, 8.36, 19.339], [4.191, 1.455, 23.266], [5.444, 9.43, 19.99], [7.717, 6.299, 19.679], [2.435, 5.559, 23.694], [0.688, 2.708, 21.688], [9.438, 7.998, 23.636], [3.376, 4.917, 17.34], [9.627, 6.652, 20.002], [4.17, 4.486, 19.158], [5.943, 0.305, 23.69], [9.607, 9.342, 20.052], [4.068, 0.238, 17.69], [2.184, 1.365, 19.611], [7.531, 9.943, 15.254], [10.052, 4.308, 15.869], [0.686, 5.234, 21.88], [4.186, 6.709, 23.264], [0.528, 2.308, 19.593], [9.439, 9.366, 22.157], [4.014, 7.921, 19.492], [7.671, 2.752, 19.479], [7.328, 7.9, 18.706], [7.877, 4.409, 16.241], [7.972, 5.599, 17.796], [9.436, 5.557, 23.697], [0.688, 1.451, 23.267], [5.94, 9.37, 22.161], [5.242, 6.307, 19.23], [5.938, 5.561, 23.693], [2.554, 9.34, 20.025], [7.143, -0.081, 17.098], [2.394, 4.178, 20.123], [7.691, -0.017, 21.869], [5.938, 2.747, 23.641], [9.439, 2.743, 23.649], [2.438, 9.372, 22.158], [2.435, 8.0, 23.63], [0.687, 7.96, 21.677], [7.689, 6.706, 23.266], [0.687, -0.013, 21.871], [9.438, 4.116, 22.174], [7.698, 2.706, 21.688], [5.934, 8.001, 23.636], [4.452, 2.664, 18.578], [4.189, 7.961, 21.678], [0.555, 6.462, 17.906], [1.473, 5.129, 16.729], [2.244, 6.798, 19.726], [7.432, 2.917, 17.474], [5.828, 1.785, 13.658], [4.116, 8.042, 17.503], [7.693, 7.955, 21.68], [4.187, 5.233, 21.881], [7.22, 1.592, 14.936], [4.192, -0.013, 21.874], [5.938, 4.121, 22.172], [2.44, 2.746, 23.641], [6.34, 1.303, 19.471], [9.245, 1.445, 19.296], [5.952, 5.043, 16.088], [0.686, 6.708, 23.263], [0.796, 3.807, 18.243], [4.103, 0.805, 19.555], [9.437, 0.3, 23.687], [9.489, 3.993, 20.093], [7.69, 5.233, 21.88], [2.435, 4.119, 22.17], [4.19, 2.708, 21.684], [4.145, 4.451, 15.002], [6.272, 4.216, 20.027], [2.675, 9.435, 16.439], [9.444, 10.003, 14.734], [4.55, 2.327, 15.091], [1.26, 7.577, 13.059], [6.042, 7.091, 17.029], [0.983, 9.216, 17.66], [5.643, 10.121, 14.287], [10.438, 1.972, 14.54], [6.726, 5.991, 12.051], [9.771, 7.275, 15.279], [7.163, 8.066, 15.512], [6.031, 3.765, 13.16], [7.664, 9.982, 19.195], [4.132, 5.357, 10.874], [5.669, 1.62, 16.947], [10.137, 8.466, 11.798]]}, "run_times": ["melt and quench of 2 cells with the learned potential PET-MAD, 64 runs (162 atoms): 2,376 to 4,956 s each on 4 vCPUs (AMD EPYC, Intel Xeon).", "r²SCAN relaxation, 126 runs (162 atoms): 130 to 880 s each on 16 vCPUs (AMD EPYC, Intel Xeon).", "HSE06 single point, 4 runs (162 atoms): 788 to 1,684 s each on 16 vCPUs (Intel Xeon)."]}